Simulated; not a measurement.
{"formula": "Ba4CaMn2MoO12", "space_group": "R3m", "property": "altermagnetism and spin splitting", "method": {"name": "r²SCAN+U (U = 1.7 eV on Mn and 2.7 eV on Mo)", "program": "dft", "known_error": "Its classing of a given order agreed with a second analysis for all 137 antiferromagnets in our tests, so it is as sure as the calculated order and structure."}, "notes": ["These values belong to the calculated collinear order, which may well not be the real one, and another order would have others.", "In the calculated order, spins are opposed in all of the Mn1–Mn2 pairs at 2.51 Å. An element's sites are numbered as they come in the structure. The real crystal's pattern can be another.", "The remaining notes are on the crystal's structure and ground state.", "In our tests on oxides, the gap in r²SCAN with a U missed measured ones by 0.5 eV on average, and was about as often too wide as too narrow.", "r²SCAN+U can choose the wrong magnetic order, or give one to a crystal that really has none."], "values": {"is_altermagnet": false, "largest_spin_moment_within_a_sphere_μB": 2.54}, "structure": {"cell": {"a": 5.85, "c": 29.124}, "sites": [["Ba", "3a", 0, 0, 0], ["Ba", "3a", 0, 0, 0.1431], ["Ba", "3a", 0, 0, 0.4052], ["Ba", "3a", 0, 0, 0.5727], ["Ca", "3a", 0, 0, 0.2801], ["Mn", "3a", 0, 0, 0.6873], ["Mn", "3a", 0, 0, 0.7736], ["Mo", "3a", 0, 0, 0.8651], ["O", "9b", 0.1469, 0.8531, 0.7344], ["O", "9b", 0.1581, 0.8419, 0.8947], ["O", "9b", 0.182, 0.818, 0.32], ["O", "9b", 0.1882, 0.8118, 0.4832]], "relaxed_in": "r²SCAN+U (U = 1.7 eV on Mn and 2.7 eV on Mo)", "starting_structure": "a calculated one from the Materials Project"}, "ground_state": {"method": "r²SCAN+U", "program": "dft", "energy_above_hull_meV_per_atom": 11, "magnetic_order": "antiferromagnetic"}, "notes_on_the_results": {"notes": ["It isn't an altermagnet, since a translation takes one spin's atoms to the other's, which makes the two spins' bands the same at every k-point. None of the orders that were searched is one."]}}